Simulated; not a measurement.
{"material": "5 layers of WS₂, stacked as AbA CaC AbA BcB CbC", "series": ["5 layers of WS₂: the stacking changes"], "method": "Plane-wave PAW DFT in VASP, with static nuclei and a dipole correction, for a free-standing stack. It's relaxed in r²SCAN+rVV10 at 380 eV and 12×12 k-points, and again in each of rev-vdW-DF2, optB86b-vdW and LDA, on that method's own lattice. The lattice is the lone layer's. HSE06-D3(BJ) gives single points on the r²SCAN+rVV10 structures, at 350 eV and 6×6 k-points. Levels are generalised Kohn–Sham ones, on the mesh and the lines of symmetry, or for HSE06 on its mesh and at the main method's edges and valleys. Spin–orbit coupling is left out unless it's named, and starts with spin were tried in r²SCAN+rVV10. Each layer's type of structure is assumed, and it may never have been made in that form. The stacking is chosen, and keeps its threefold symmetry. It needn't be the lowest. The FFT grids are set by hand, so that compared runs share them, and VASP warns wherever one is under its accurate size.", "definitions": "A stacking's letters are its planes' sites from the bottom, with capitals for the anions and a space between layers. Two layers are parallel if the sites run the same way from the first plane of each to its second. The binding energy is against the layers alone on the same lattice, per area of one interface, and a spacing is between the facing planes of atoms. The potential's step is the electrostatic potential in the vacuum above less that below, and so is positive where the dipole points up. An electron's vacuum level is that much higher below than above. The polarisation is the dipole per area, which is ε₀ times the step. The moved electrons are those that cross the middle of a gap as the layers are put together.", "known_errors": ["Against measurements, r²SCAN+rVV10's mean absolute error, as a share of their mean, is 16% for the steps of BN's and four dichalcogenides' parallel stacks of 2 to 6 layers (chiefly Wang et al., arXiv:2108.07659, and Cao et al., arXiv:2407.20303; 14 values, mostly too low; 18% in changes between like cases, with 13 of 16 the right way; mark met); 0.3% for hexagonal layers' lattice constants, against their bulk crystals' (11 values, mostly too high; 2.2% in changes between like cases, with 53 of 53 the right way; mark met); 1.6% for the distances between layers' middles, against their bulk crystals' (13 values, mostly too high; 3.4% in changes between like cases, with 67 of 67 the right way; mark met). The marks are our own, and were set beforehand.", "r²SCAN+rVV10's steps are 10% off measured ones in bilayers and 20% in thicker stacks, for BN and dichalcogenides. It puts MoS₂'s above those of WS₂, MoSe₂ and WSe₂, where the one study of all four puts it lowest.", "The LDA has no long-range dispersion. Its binding energies in an early sample of bilayers differ from r²SCAN+rVV10's by 34% (144 cases, mostly below, and 50% at worst).", "Band edges and gaps weren't checked against measurements. These methods' gaps, HSE06's included, are usually under a free layer's quasiparticle gap."], "layers": [{"layer": "WS₂", "structure": "trigonal prismatic (H)", "r²SCAN+rVV10": {"own_lattice_constant_A": 3.173, "strain_percent": 0.0, "size_of_its_own_step_V": 0.0}}], "each_layer_against_the_one_below": ["parallel", "parallel", "parallel", "antiparallel"], "lattice_constant_A": {"r²SCAN+rVV10": 3.173, "rev-vdW-DF2": 3.17, "optB86b-vdW": 3.168, "LDA": 3.131}, "binding_energy_meV_per_A2": {"r²SCAN+rVV10": 22.42, "LDA": 12.24}, "spacings_from_the_bottom_A": {"r²SCAN+rVV10": [3.13, 3.12, 3.119, 3.136], "rev-vdW-DF2": [3.051, 3.05, 3.05, 3.056], "optB86b-vdW": [3.069, 3.067, 3.066, 3.076], "LDA": [2.939, 2.942, 2.94, 2.948]}, "potential's_step_mV": {"r²SCAN+rVV10": -56.2, "rev-vdW-DF2": -61.3, "optB86b-vdW": -57.8, "LDA": -78.0, "HSE06-D3(BJ)": -50.8}, "methods_agree_on_its_sign": "yes", "polarisation_pC_per_m": {"r²SCAN+rVV10": -0.498, "rev-vdW-DF2": -0.543, "optB86b-vdW": -0.512, "LDA": -0.691, "HSE06-D3(BJ)": -0.45}, "rise_of_the_mean_potential_at_the_atoms_from_each_layer_to_the_next_mV": {"r²SCAN+rVV10": [60.6, -54.5, -55.6, -7.5], "rev-vdW-DF2": [68.5, -60.7, -61.3, -8.9], "rev-vdW-DF2 with spin–orbit coupling": [68.0, -60.1, -61.0, -9.1], "optB86b-vdW": [63.8, -57.0, -57.7, -7.9], "LDA": [90.5, -78.2, -79.0, -13.0], "HSE06": [54.3, -49.0, -49.8, -6.8]}, "electrons_moved_up_across_each_gap_1e12_per_cm2": {"r²SCAN+rVV10": [-1.74, 1.72, 1.7, 0.05]}, "gap_eV": {"r²SCAN+rVV10": 1.241, "rev-vdW-DF2": 1.064, "rev-vdW-DF2 with spin–orbit coupling": 0.936, "optB86b-vdW": 1.097, "LDA": 0.934, "HSE06": 1.662}, "valence_and_conduction_edges_against_the_vacuum_above_eV": {"r²SCAN+rVV10": [-5.365, -4.124], "rev-vdW-DF2": [-5.405, -4.342], "rev-vdW-DF2 with spin–orbit coupling": [-5.4, -4.464], "optB86b-vdW": [-5.374, -4.277], "LDA": [-5.336, -4.402], "HSE06": [-5.564, -3.902]}, "their_places": {"r²SCAN+rVV10": ["Γ, with 2%, 14%, 35%, 38% and 10% on the layers from the bottom", "0.53 of the way from Γ to K, with 13%, 40%, 30%, 14% and 4% on the layers from the bottom"], "rev-vdW-DF2 with spin–orbit coupling": ["Γ, with 2%, 12%, 34%, 41% and 11% on the layers from the bottom", "0.53 of the way from Γ to K, with 15%, 45%, 29%, 10% and 2% on the layers from the bottom"], "HSE06": ["Γ, with 3%, 16%, 36%, 36% and 10% on the layers from the bottom", "K, with 0%, 100%, 0%, 0% and 0% on the layers from the bottom"]}, "r²SCAN+rVV10_structure": {"cell_A": [[2.7482, -1.5867, 0.0], [2.7482, 1.5867, 0.0], [0.0, 0.0, 43.0]], "fractional_positions": {"S": "0.0000 0.0000 0.1727; 0.0000 0.0000 0.2455; 0.6667 0.6667 0.3182; 0.6667 0.6667 0.3910; 0.0000 0.0000 0.4636; 0.0000 0.0000 0.5364; 0.3333 0.3333 0.6089; 0.3333 0.3333 0.6817; 0.6667 0.6667 0.7546; 0.6667 0.6667 0.8274", "W": "0.3333 0.3333 0.2091; 0.0000 0.0000 0.3546; 0.3333 0.3333 0.5000; 0.6667 0.6667 0.6453; 0.3333 0.3333 0.7910"}}, "run_times": ["r²SCAN+rVV10 relaxation in VASP, 3 runs (3 atoms): 62 to 98 s each on 8 vCPUs (AMD EPYC).", "r²SCAN+rVV10 relaxation in VASP (15 atoms): 822 s on 16 vCPUs (AMD EPYC).", "r²SCAN+rVV10 single point and bands in VASP (15 atoms): 417 s on 32 vCPUs (AMD EPYC).", "rev-vdW-DF2 relaxation in VASP, 3 runs (3 to 15 atoms): 80 to 383 s each on 8 vCPUs (AMD EPYC).", "rev-vdW-DF2 single point and bands in VASP (15 atoms): 375 s on 16 vCPUs (AMD EPYC).", "rev-vdW-DF2 single point and bands with spin–orbit coupling in VASP (15 atoms): 1,103 s on 32 vCPUs (AMD EPYC).", "optB86b-vdW relaxation in VASP, 3 runs (3 to 15 atoms): 68 to 563 s each on 8 vCPUs (AMD EPYC).", "optB86b-vdW single point and bands in VASP (15 atoms): 345 s on 16 vCPUs (AMD EPYC).", "LDA relaxation in VASP, 3 runs (3 to 15 atoms): 35 to 1,128 s each on 8 vCPUs (AMD EPYC).", "LDA single point and bands in VASP (15 atoms): 172 s on 16 vCPUs (Intel Xeon).", "r²SCAN+rVV10 single points with spin in VASP (15 atoms): 1,225 s on 16 vCPUs (AMD EPYC).", "r²SCAN+rVV10 single points of the layers, together and alone, in VASP (15 atoms): 679 s on 16 vCPUs (AMD EPYC).", "HSE06-D3(BJ) single point in VASP (15 atoms): 1,595 s on 32 vCPUs (AMD EPYC)."]}